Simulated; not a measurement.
{"formula": "Zr6TiSb2", "space_group": "P-62m", "property": "Bader charges", "method": {"name": "r²SCAN, with Bader's analysis of the density", "program": "our DFT code", "known_error": "In our tests on over 100 crystals, our DFT code's and VASP's mean charges of an element differed by 0.01 e in the median, and by about 0.3 e at most, in perchlorates, where our DFT code's match a calculation with all the electrons."}, "notes": ["Sites are numbered by element in the order of the structure's list, and are given only where an element's atoms differ by 0.05 e or more.", "A Bader charge is not an oxidation state: in a salt it's usually smaller, and in an alloy it also counts how the atoms share the space.", "Our own script averages the atoms' charges, and gives any maximum of the density on a bond between two like atoms of a non-metal or metalloid to those atoms.", "Electrons between the atoms, as in an electride, count as an atom's unless the density has a maximum there.", "The values leave out spin–orbit coupling."], "structure": {"cell": {"a": 7.726, "c": 3.898}, "sites": [["Zr", "3f", 0.4035, 0, 0], ["Zr", "3g", 0.7557, 0, 0.5], ["Ti", "1a", 0, 0, 0], ["Sb", "2d", "1/3", "2/3", 0.5]], "relaxed_in": "r²SCAN", "starting_structure": "a calculated one from the Open Quantum Materials Database"}, "values": {"mean_charges_e": {"Zr": 0.81, "Ti": -1.14, "Sb": -1.84}, "charges_of_unlike_sites_e": {"Zr1": 0.99, "Zr2": 0.63}, "mean_basin_volumes_Å3": {"Zr": 19.2, "Ti": 22.1, "Sb": 31.9}, "electrons_outside_the_atoms_per_formula_unit": 0.04}, "ground_state": {"method": "r²SCAN", "program": "our DFT code", "energy_above_hull_meV_per_atom": 26, "magnetic_order": "none"}, "notes_on_the_results": {"notes": ["The density has maxima away from the nuclei, whose 0.04 electrons per formula unit belong to no atom."]}, "run_times": {"this_property": ["Our DFT code, r²SCAN single point with Bader charges (9 atoms, 637 k-points): 66 s on 4 vCPUs (AMD EPYC)."]}}